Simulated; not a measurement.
{"fragment": "SiHOCH(CH2N(CH3)2)(CH3)", "formula": "SiC5H13NO", "face": "Ni(111)", "about": "Part of a network of reactions for the thermal atomic layer deposition of Ni on itself. The slab was cut from the crystal at rev-vdW-DF2's lattice (a = 3.497 Å), and is 6.1 Å thick, with its lowest 50% of atoms held. It's a magnet in rev-vdW-DF2, with up to 0.7 μB on an atom, and the learned potentials that proposed its structures take no spin. In rev-vdW-DF2's tests of this slab with Cl, CO and an adatom, a finer k-mesh than the energies' moved an energy of adsorption by up to 0.01 eV (0.8%), a wider cell (where the site was the same) by 0.007 eV (0.4%), and more held layers by 0.01 eV (0.6%), where the percentages are of those energies' mean size. r²SCAN+rVV10 makes the clean slab a stronger magnet than rev-vdW-DF2 does (0.81 μB an atom against 0.65), and can stand apart on it: counted from CH₄ and H₂, it puts a C atom 0.48 eV higher, against at most 0.13 on the pure metals without spin.", "method": "Plane-wave PAW DFT. rev-vdW-DF2 made the structures and vibrations, from starts that learned potentials proposed, and r²SCAN+rVV10, optB88-vdW and RPBE are single points on those structures. optB88-vdW is close kin to rev-vdW-DF2, so their agreement shows little, and RPBE has no dispersion, so it binds large fragments too weakly. A star marks what is adsorbed. Each fragment is alone in its cell on a clean face, where a film that grows is crowded and rough. Energies are electronic, with no zero-point energy unless they say so. The slab is Ni64, with its lowest 32 atoms held, in a cell of 0.85 nm² by 25 Å, with a dipole correction. Its k-mesh is 2×2 shifted for structures and 3×3 shifted for energies, which are extrapolated from a Gaussian smearing of 0.2 eV. Each energy had a search for lower electronic states. rev-vdW-DF2's also tested for a magnet, and the other methods have spin only where it found one. Free molecules and solids were relaxed in rev-vdW-DF2 too, in cells and meshes of their own, and each method has one cutoff for them and the slab. Atoms count as bonded within 1.22 times the sum of their covalent radii plus 0.1 Å, and hollows of different stacking aren't told apart. Wavenumbers are with the slab held still, so by the reduced mass the stretch of a bond to one of its atoms is too low, by up to about half where that atom is much the lighter.", "search": "The learned potential PET-MAD relaxed 112 starts, which were made by docking it at random sites. It then tried 96 changes to the lowest. Another learned potential relaxed 144 more starts. DFT relaxed 5 of the proposed structures.", "known_errors": ["Against 9 binding energies of H, O and small molecules on Ru, Rh and Ir, derived from measurements, the mean absolute error was 0.33 eV (29% of the mean size) in rev-vdW-DF2, 0.49 (43%) in r²SCAN+rVV10, 0.33 (29%) in optB88-vdW and 0.29 (25%) in RPBE. In rev-vdW-DF2, all of them were too strong. RPBE's error is mostly that of NH₃ and two alkanes, which it binds too weakly or not at all. In rev-vdW-DF2, 7 differences between them of over 0.2 eV (0.61 on average) were 25% off, and 100% had the right sign. So rev-vdW-DF2 missed our pass mark (0.2 eV and 25%, with differences under 50% off and 85% right in sign). Trends between faces are barely tested. No measured case had a halogen, a precursor or a large ligand, or was on Mo or a compound.", "A random 75 early fragments were searched again, about three times as hard and from another seed. In rev-vdW-DF2 that found a state over 0.1 eV lower (3% of a mean formation energy) in 6 of them, by at most 0.8 eV. The larger ones among them had had about 50 to 65 starts on PET-MAD, where later ones have 112."], "first_starts_that_became_something_else_on_PET-MAD": {"SiOCH(CH2N(CH3)2)(CH3)* + H*": 61, "cyclo[CH(CH3)CH2N(CH3)2SiHO]*": 2, "cyclo[CH(CH3)CH2N(CH3)2SiO]* + H*": 1}, "formation_energy_eV": {"reaction": "5 CH4(g) + NH3(g) + H2O(g) + SiH4(g) → SiHOCH(CH2N(CH3)2)(CH3)* + 8 H2(g)", "rev-vdW-DF2": 1.66, "r²SCAN+rVV10": 1.98, "optB88-vdW": 1.6, "RPBE": 4.72, "range": "3.12 eV, 125% of their mean size (0.38 eV without RPBE)", "signs": "agree"}, "in_rev-vdW-DF2": {"bonded": "N to 1 Ni; Si to 3 Ni; H to 1 Ni", "bonds_to_the_slab_Å": {"N10–Ni(s)": [2.23], "Si20–Ni(s)": [2.16, 2.18, 2.18], "H21–Ni(s)": [1.6]}, "own_bonds_Å": {"C1–C5": 1.52, "C5–C7": 1.54, "C7–N10": 1.49, "N10–C11": 1.48, "N10–C15": 1.48, "C5–O19": 1.46, "O19–Si20": 1.65, "Si20–H21": 1.72}, "bader_charge_e": 0.5, "bader_charges_e": {"C1": 0.04, "C5": 0.45, "C7": 0.29, "N10": -0.91, "C11": 0.28, "C15": 0.27, "O19": -1.32, "Si20": 1.68}, "work_function_eV": {"clean": 5.33, "with_it": 3.89}, "d_band_centre_of_the_bonded_atoms_when_clean_eV": -1.46, "moment_of_the_cell_μB": {"clean": 41.45, "with_it": 39.88}, "largest_move_of_a_slab_atom_Å": 0.34, "wavenumbers_cm-1": "64 71 85 122 125 160 198 223 226 233 269 296 308 328 342 370 387 428 455 480 509 775 826 877 892 896 941 979 1001 1026 1072 1092 1116 1144 1156 1211 1259 1299 1335 1355 1365 1379 1402 1414 1420 1427 1433 1435 1442 1449 1533 2793 2865 2869 2877 2948 2951 2974 2986 2997 3015 3020 3031", "poses_and_their_eV_above_it_on_the_structures_mesh": [["N to 1 Ni; Si to 3 Ni; H to 1 Ni", 0.0], ["N to 1 Ni; Si to 3 Ni; H to 1 Ni", 0.04], ["N to 1 Ni; Si to 3 Ni; H to 1 Ni", 0.1], ["N to 1 Ni; Si to 3 Ni; H to 1 Ni", 0.11], ["N to 1 Ni; Si to 3 Ni; H to 1 Ni", 0.16]], "structure_Å": "C1 0.00 0.00 4.61; H2 0.28 -1.04 4.81; H3 0.31 0.62 5.47; H4 -1.09 0.05 4.51; C5 0.66 0.50 3.34; H6 0.30 -0.09 2.47; C7 2.19 0.47 3.35; H8 2.58 1.42 2.95; H9 2.55 0.38 4.39; N10 2.83 -0.62 2.55; C11 2.33 -1.94 3.00; H12 2.47 -2.05 4.09; H13 2.89 -2.73 2.48; H14 1.27 -2.06 2.75; C15 4.28 -0.56 2.86; H16 4.68 0.42 2.56; H17 4.44 -0.71 3.94; H18 4.81 -1.35 2.30; O19 0.24 1.88 3.15; Si20 0.09 2.35 1.58; H21 0.07 4.07 1.72; Ni(s) 2.60 -0.41 0.34; Ni(s) -1.21 1.71 -0.02; Ni(s) 0.10 3.98 0.12; Ni(s) 1.41 1.72 -0.03"}, "run_times": ["a search for a fragment's poses with the learned potential PET-MAD (85 atoms): 731 s on 16 vCPUs (AMD EPYC).", "relaxations with a learned potential, and not DFT (85 atoms): 47 s on one shared H100.", "rev-vdW-DF2 relaxation of a slab, 6 runs (64 to 85 atoms): 78 to 1,272 s each on 16 vCPUs (AMD EPYC, Intel Xeon).", "rev-vdW-DF2 single point on a slab, with a search for lower electronic states, 3 runs (64 to 85 atoms): 123 to 454 s each on 16 vCPUs (AMD EPYC, Intel Xeon).", "r²SCAN+rVV10 single point on a slab, with a search for lower electronic states, 2 runs (64 to 85 atoms): 859 to 1,328 s each on 16 vCPUs (AMD EPYC, Intel Xeon).", "optB88-vdW single point on a slab, with a search for lower electronic states, 2 runs (64 to 85 atoms): 463 to 586 s each on 16 vCPUs (Intel Xeon).", "RPBE single point on a slab, with a search for lower electronic states, 2 runs (64 to 85 atoms): 187 to 299 s each on 16 vCPUs (Intel Xeon).", "rev-vdW-DF2 force constants of an adsorbate by finite differences in the DFT code, 4 runs (85 atoms): 618 to 1,597 s each on 16 vCPUs (AMD EPYC, Intel Xeon)."]}